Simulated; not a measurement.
{"formula": "As2Se3", "space_group": "R-3m", "property": "Seebeck coefficient against doping and temperature", "of": {"carriers": "electrons"}, "method": {"name": "Boltzmann equation at a constant relaxation time, on r²SCAN's bands with spin–orbit coupling and without rVV10", "program": "The DFT code and BoltzTraP2 26.3.1", "known_error": "In our tests on 18 doped crystals with gaps under 1 eV in r²SCAN, it missed 76 measured coefficients by 24 μV/K in the median, and nine in ten by under 100. Our checks add no k-points between the lines that a note describes, so a value can occasionally be off by several times what they show, above all where many bands cross near an edge, as in a supercell."}, "notes": ["The undoped values hang on the gap, and the coefficient above all on the assumption that electrons and holes have the same relaxation time. At 300 K they hold only for a perfect crystal, since a real one's defects can outnumber so few carriers.", "Each mass is that of one parabolic band with as many electrons and the same conductivity or Seebeck coefficient. Those are of the electrons alone, and count the undoped crystal's own among them.", "The values without an axis are for grains of all orientations side by side.", "While one sign of carrier conducts, the coefficient depends on how the relaxation time changes with energy, and not on its length. The second set of values has scattering in proportion to the density of states, which in doped crystals missed measurements by more, nearly always falling short, and sometimes had the wrong sign.", "Doping only moves the Fermi level in the static crystal's bands, which is crude at 10²¹ per cm³. Phonon drag and polarons are left out, and whether the crystal can be so doped or so heated isn't calculated."], "caution": "Some of these results are doubtful; see the notes after them.", "structure": {"cell": {"a": 3.772, "c": 28.113}, "sites": [["As", "6c", 0, 0, 0.3956], ["Se", "3a", 0, 0, 0], ["Se", "6c", 0, 0, 0.2193]], "relaxed_in": "r²SCAN+rVV10", "starting_structure": "a calculated one from the Open Quantum Materials Database"}, "values": {"net_doping_per_cm3": [1e+18, 1e+19, 1e+20, 1e+21], "seebeck_coefficient_microvolt_per_K": {"300 K": [-335, -191, -93, -48], "600 K": [-437, -323, -168, -90], "900 K": [-125, -314, -237, -123]}, "seebeck_coefficient_with_scattering_by_density_of_states_microvolt_per_K": {"300 K": [-226, -63, -24, -12], "600 K": [-345, -173, -53, -21], "900 K": [-262, -235, -100, -32]}, "seebeck_coefficient_by_axis_microvolt_per_K": {"a": {"300 K": [-334, -189, -92, -45], "600 K": [-450, -321, -166, -86], "900 K": [-170, -326, -234, -119]}, "c": {"300 K": [-347, -212, -98, -64], "600 K": [-325, -342, -183, -114], "900 K": [102, -226, -265, -153]}}, "conductivity_over_relaxation_time_1e18_per_ohm_m_s": {"300 K": [0.16, 1.4, 11, 68], "600 K": [0.13, 1.1, 9.6, 67], "900 K": [0.69, 1.2, 8.4, 65]}, "conductivity_over_relaxation_time_by_axis_1e18_per_ohm_m_s": {"a": {"300 K": [0.21, 1.9, 15, 89], "600 K": [0.18, 1.5, 13, 87], "900 K": [0.86, 1.5, 11, 83]}, "c": {"300 K": [0.038, 0.36, 3.5, 25], "600 K": [0.043, 0.33, 3.0, 27], "900 K": [0.34, 0.43, 2.9, 28]}}, "undoped_seebeck_coefficient_microvolt_per_K": {"300 K": -250, "600 K": -116, "900 K": -81}, "undoped_seebeck_coefficient_with_scattering_by_density_of_states_microvolt_per_K": {"300 K": -829, "600 K": -399, "900 K": -259}, "undoped_seebeck_coefficient_by_axis_microvolt_per_K": {"a": {"300 K": -404, "600 K": -196, "900 K": -130}, "c": {"300 K": 500, "600 K": 261, "900 K": 149}}, "undoped_conductivity_over_relaxation_time_1e18_per_ohm_m_s": {"300 K": 0.00012, "600 K": 0.061, "900 K": 0.67}, "undoped_conductivity_over_relaxation_time_by_axis_1e18_per_ohm_m_s": {"a": {"300 K": 0.00015, "600 K": 0.075, "900 K": 0.83}, "c": {"300 K": 6e-05, "600 K": 0.032, "900 K": 0.35}}, "undoped_carriers_of_each_sign_per_cm3": {"300 K": 490000000000000.0, "600 K": 3.3e+17, "900 K": 4.5e+18}, "fermi_level_above_the_conduction_band_bottom_eV": {"300 K": [-0.02, 0.06, 0.17, 0.41], "600 K": [-0.13, -0.01, 0.13, 0.39], "900 K": [-0.17, -0.1, 0.08, 0.36]}, "conductivity_mass_in_electron_masses": {"300 K": [0.18, 0.2, 0.25, 0.41], "600 K": [0.24, 0.25, 0.29, 0.42], "900 K": [0.31, 0.31, 0.34, 0.43]}, "seebeck_mass_in_electron_masses": {"300 K": [0.29, 0.41, 0.71, 1.6], "600 K": [0.58, 0.62, 0.78, 1.6], "900 K": [0.83, 0.84, 0.95, 1.6]}, "highest_power_factor_over_relaxation_time_1e10_W_per_m_K2_s": {"300 K": 15, "600 K": 54, "900 K": 99}, "doping_at_that_power_factor_per_cm3": {"300 K": 1e+21, "600 K": 1e+21, "900 K": 1e+21}, "seebeck_coefficient_at_that_power_factor_microvolt_per_K": {"300 K": -48, "600 K": -90, "900 K": -123}, "with_a_coefficient_of_at_least_100_microvolt_per_K": {"highest_power_factor_over_relaxation_time_1e10_W_per_m_K2_s": {"300 K": 10, "600 K": 42}, "doping_at_that_power_factor_per_cm3": {"300 K": 7e+19, "600 K": 6e+20}, "seebeck_coefficient_at_that_power_factor_microvolt_per_K": {"300 K": -113, "600 K": -100}}, "gap_of_these_bands_eV": 0.51}, "ground_state": {"method": "r²SCAN+rVV10", "program": "dft", "energy_above_hull_meV_per_atom": 36, "magnetic_order": "none"}, "notes_on_the_results": {"notes": ["The undoped crystal's own electrons and holes change the coefficient by 10 μV/K or more up to 10¹⁸ per cm³ at 600 K and up to 10¹⁹ at 900 K, and the second set's often at heavier doping and lower temperature too. Those values hang on the gap, and on giving electrons and holes the same relaxation time. r²SCAN usually makes a gap too narrow. HSE06 gives these bands a gap of 0.74 eV.", "The bands have a gap of 0.51 eV, against a gap of 0.58 eV without spin–orbit coupling.", "Within 0.3 eV of their bottom, the conduction bands have minima at Γ (one valley), at a point near k = (0, 0.09, 1.13) (6 valleys, 0.10 eV higher) and at a point near k = (0.11, 0.11, 0) (6 valleys, 0.29 eV higher). Here k is in the reciprocal axes of the conventional cell. Valleys with a barrier of under 15 meV between them count as one. Where two bands cross, the interpolation can make the crossing look like a valley.", "The sums count the calculated bands' states within 1.2 eV of the band edges, with BoltzTraP2's limit on the Fermi function's argument (fd._FD_XMAX) set to 60. For the second set, our script finds the mean squared velocity at each energy in bins of 0.005 meV, on up to eight randomly shifted k-meshes.", "BoltzTraP2 interpolated the bands from 972 k-points that symmetry leaves distinct, and misses further points near the edges by about 1 meV. The crystal's lattice planes lie up to 9.4 Å apart, so each k-point near a band edge was put on a line of 12 across the zone, at right angles to those planes. As a check, the sums were repeated with lines of half as many, and with a Fourier series that is smoother from one line to the next, each time with other random shifts. That changes the given tables of Seebeck coefficients and conductivities by 1% or less, with a coefficient's size taken as at least 86 μV/K and at most 500.", "The highest power factor is sought among the dopings of 10¹⁷ to 10²¹ per cm³ that give the coefficient the carriers' own sign, and leave the Fermi level within 0.5 eV of the gap. At 300, 600 and 900 K it is still rising at one of those limits. At 300 and 600 K its coefficient is under 100 μV/K in size, so the carriers' own conduction of heat would leave a poor thermoelectric.", "The remaining notes are on the crystal's structure and ground state.", "The crystal lies 36 meV per atom above another structure of this formula, a measured one (COD 9011471) in space group P2_1/c.", "At its size, the gap in r²SCAN+rVV10 is typically 20 to 40% too narrow, by our tests, and can be under half the real one."]}, "run_times": {"this_property": ["r²SCAN single point, 2 runs (5 atoms): 6 s (100 k-points) and 7 s (432 k-points) on 4 vCPUs (AMD EPYC).", "r²SCAN single point with band energies, 4 runs (5 atoms, 242 k-points): from 8 s (bands at 51 k-points) to 13 s (bands at 24 k-points) on 4 vCPUs, summing to 40 s.", "r²SCAN+SOC single point with band energies, 3 runs (5 atoms, 169 k-points): from 9 s (bands at 49 k-points) to 21 s (bands at 231 k-points) on 16 vCPUs (AMD EPYC), summing to 42 s.", "r²SCAN+SOC single point with band energies (5 atoms, 169 k-points, bands at 8 k-points): 12 s on 4 vCPUs (AMD EPYC).", "r²SCAN+SOC single point with band energies, 3 runs (5 atoms, 169 k-points): from 67 s (bands at 186 k-points) to 2.2 min (bands at 187 k-points) on 4 vCPUs (Intel Xeon), summing to 4.6 min.", "BoltzTraP2, band interpolation and Boltzmann transport, 3 runs (5 atoms, 6 bands): from 35 s to 64 s (both of those: 972 irreducible k-points) on 4 vCPUs, summing to 2.6 min.", "BoltzTraP2, band interpolation and search for valleys (5 atoms, 6 bands, 418 irreducible k-points): 27 s on 4 vCPUs (AMD EPYC).", "Together these used 46 vCPU-minutes."]}}